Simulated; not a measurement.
{"formula": "Rh2ZnSi", "space_group": "Fm-3m", "property": "optical response and colour of a metal", "method": {"name": "r²SCAN", "program": "dft", "known_error": "In our tests on 21 metals, its reflectance near 633 nm missed the measured one by 4 percentage points in the median, but by 19 to 28 in copper, TiN and AuAl₂, and in an earlier test by 38 in VN."}, "notes": ["The spectrum is that of independent particles, without local fields or spin–orbit coupling. The free electrons' damping isn't calculated, but taken as 0.1 eV. The transitions between bands are smeared by 0.1 eV, and their lifetimes, which would smooth peaks and dips, are left out.", "A reflectance is a flat surface's at normal incidence, and the colour is that of its mirror reflection in daylight. They and ε are means over polarisations. The film is free-standing and has that mean ε, and the sunlight is AM1.5G. The sphere is far smaller than the wavelength, and a value for a range is a mean over photon energy. The dip is the lowest clear local minimum from 390 to 750 nm, and its place is only rough.", "The lowest plasmon is taken as the first energy at which ε₁ rises through zero with an ε₂ under 2, or under 5 if that zero is sharp. The strongest peak of energy loss can lie far higher. Over 8 eV ε₁ often grazes zero, so the plasmon can be many eV wide, and another zero could have counted. Its energy hasn't been tested against measurement."], "structure": {"cell": {"a": 5.893}, "sites": [["Rh", "8c", 0.25, 0.25, 0.25], ["Zn", "4a", 0, 0, 0], ["Si", "4b", 0.5, 0.5, 0.5]], "relaxed_in": "r²SCAN", "starting_structure": "a calculated one from the Materials Project"}, "values": {"unscreened_plasma_energy_of_free_electrons_eV": 5.23, "lowest_plasmon_eV": 19.99, "interband_onset_eV": null, "reflectance_percent": {"450 nm": 50, "550 nm": 44, "633 nm": 44, "650 nm": 44}, "permittivity_at_633_nm": {"ε1": 3.9, "ε2": 14}, "dip_in_reflectance": {"wavelength_nm": 570, "reflectance_percent": 44}, "interband_ε2": {"0.5 eV": 9.1, "0.75 eV": 17, "1 eV": 20, "1.25 eV": 18, "1.5 eV": 17, "2 eV": 14, "3 eV": 10, "5 eV": 6.1}, "colour_CIELAB": {"L*": 72, "a*": 2, "b*": -5, "C*": 5}, "sunlight_absorbed_by_an_opaque_piece_percent": 48, "daylight_through_a_10_nm_film_percent": 30, "absorption_of_a_small_sphere_in_water_um2_per_um3": {"400 to 700 nm": 16, "700 to 1350 nm": 7.6}, "mean_interband_ε2_from_800_to_2500_nm": 17}, "ground_state": {"method": "r²SCAN", "program": "dft", "energy_above_hull_meV_per_atom": 38, "magnetic_order": "none"}, "notes_on_the_results": {"notes": ["The mean ε₁ first rises through zero at 1.40 eV, but with an ε₂ of 18 that is too damped to count as a plasmon. The lowest zero that is sharp, or has little loss, is the plasmon at 19.99 eV.", "Up to 8 eV, the mean ε₂ of the transitions between bands has local peaks of 20 at 1.0 eV, 17 at 2.6 eV and 9.6 at 6.2 eV. It is already over 1 at 0.3 eV, the lowest energy that is looked at, so no onset is given. A clear window, in which it stays under 1 just above the plasmon, is looked for only where the plasmon lies under 5 eV.", "Between 0.5 and 5 eV, a small sphere of it in water absorbs with its most prominent peak at 4.41 eV, where its cross-section for each volume is 52 μm² per μm³ and ε is 0.41 + 6.8i. The sphere's plasmon needs ε₁ near −3.5 and a small ε₂.", "The remaining notes are on the crystal's structure and ground state.", "Another structure of this formula, one from OQMD in space group P4/mmm, lies 23 meV per atom below the crystal."]}, "run_times": {"this_property": ["r²SCAN single point with independent-particle optics (4 atoms, 11×11×11 k-mesh, 53 bands, k·p interpolation between the k-points): 38 s on 4 vCPUs (AMD EPYC)."]}}